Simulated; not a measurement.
{"formula": "Ca2Ir2GaSn3", "space_group": "Cm", "property": "orbital make-up of the electronic states", "method": {"name": "r²SCAN, with Löwdin's projections of the states", "program": "our DFT code", "known_error": "In our tests on 61 crystals, our DFT code and VASP agreed within 0.05 eV on a centre and 1 point on a share nine times in ten, but another choice of orbitals often changes a share by 10 to 60% of itself, and typically moves a centre by 0.1 eV, or by 0.3 for an early metal's d and 0.7 for a metal's p."}, "notes": ["Our DFT code projects the states on free atoms' orbitals, made orthogonal by Löwdin's method, and our own script averages over energy, so counts and shares are approximate.", "A shell's centre is the mean energy of the middle 80% of its filled states, over all its element's atoms, and its marks are the means around their 10% and 90% points. Its count includes its share of the bonds, so a formally empty shell has one too.", "Energies are from the Fermi level, and states are counted down to −12 eV, or −17 for Ga 4s, Ga 4p, Sn 5s and Sn 5p. A shell may have gaps between its marks, so its centre is a mean and needn't be a level. Weight in a distant band can pull a mark far out, and the centre too.", "Densities of states are of both spins, and are converged to about 5%, except beside narrow peaks and in dips. Those at the Fermi level are averaged over about 0.1 eV, so beside a steep edge they take in its tail.", "The rest of the states lies in shells that aren't named, such as most elements' outer s, or in no orbital, as between the atoms. Most metals' empty p shells aren't projected on, so their neighbours' counts and shares take in part of that weight.", "The empty d shell of Ca is projected on for the shares, and not for the counts.", "The d shell of Ca is wide enough to take in part of the neighbours' states, so its weight at the Fermi level can be too high.", "These states are calculated without spin–orbit coupling, which would split Ir 5d and Sn 5p."], "structure": {"cell": {"a": 10.791, "b": 4.298, "c": 7.41, "beta": 90.12}, "sites": [["Ca", "2a", 0, 0, 0], ["Ca", "2a", 0.1358, 0, 0.5248], ["Ir", "2a", 0.2742, 0, 0.9953], ["Ir", "2a", 0.8502, 0, 0.5053], ["Ga", "2a", 0.7256, 0, 0.8061], ["Sn", "2a", 0.4177, 0, 0.2987], ["Sn", "2a", 0.4235, 0, 0.7067], ["Sn", "2a", 0.7066, 0, 0.2015]], "relaxed_in": "r²SCAN", "starting_structure": "a calculated one from the Open Quantum Materials Database"}, "values": {"filled_shells": {"Ir 5d": {"electrons_per_atom": 8.3, "centre_eV": -2.62, "lower_mark_eV": -4.6, "upper_mark_eV": -1.1}, "Ga 4s": {"electrons_per_atom": 1.3, "centre_eV": -6.48, "lower_mark_eV": -9.2, "upper_mark_eV": -2.3}, "Ga 4p": {"electrons_per_atom": 2.4, "centre_eV": -3.06, "lower_mark_eV": -7.5, "upper_mark_eV": -0.6}, "Sn 5s": {"electrons_per_atom": 1.5, "centre_eV": -7.72, "lower_mark_eV": -10.0, "upper_mark_eV": -2.8}, "Sn 5p": {"electrons_per_atom": 2.9, "centre_eV": -3.25, "lower_mark_eV": -6.9, "upper_mark_eV": -0.6}}, "states_at_the_fermi_level_per_eV_per_atom": 0.4, "mean_states_per_eV_per_atom_in_ranges_from_the_fermi_level": {"−1.5 to 0 eV": 0.53, "−0.3 to 0 eV": 0.43, "0 to 0.3 eV": 0.36, "0 to 1.5 eV": 0.3}, "shares_at_the_fermi_level_percent": {"Sn 5p": 32, "Ir 5d": 26, "Ca 3d": 18, "Ga 4p": 10, "Sn 5s": 3, "Ga 4s": 1, "the rest": 9}, "states_at_the_fermi_level_per_eV_per_atom_of_its_element": {"Ca 3d": 0.29, "Ir 5d": 0.42, "Ga 4s": 0.04, "Ga 4p": 0.31, "Sn 5s": 0.037, "Sn 5p": 0.34}}, "ground_state": {"method": "r²SCAN", "program": "our DFT code", "energy_above_hull_meV_per_atom": 10, "magnetic_order": "none"}, "notes_on_the_results": {"notes": ["Within 1.5 eV of the Fermi level the density of states, per eV and atom and averaged over about 0.1 eV, is highest (0.67) at −1.15 eV. Within 1.5 eV of the Fermi level it is lowest (0.25) at +0.80 eV."]}, "run_times": {"this_property": ["Our DFT code, r²SCAN single point with density of states, 2 runs (8 atoms, 405 k-points, 2,601-point k-mesh for the density of states): 84 s each on 16 vCPUs (AMD EPYC).", "Of these, the runs added for the analysis of the shells (methods run: r²SCAN) used 22 vCPU-minutes.", "Of these, the runs added for the analysis of the Fermi level (methods run: r²SCAN) used 22 vCPU-minutes.", "A calculation may also rest on runs that weren't added for it."]}}